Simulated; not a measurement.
{"formula": "MgZr4O9", "space_group": "C2/m", "property": "lattice thermal conductivity", "of": {"temperature_K": 300}, "method": {"name": "the phonons' Boltzmann equation with three-phonon, four-phonon and isotope scattering, and wave-like tunnelling between branches, on forces from r²SCAN", "program": "The DFT code, phono3py 4.13 and FourPhonon 1.3, with our own scripts for the force constants", "known_error": "In our test of r²SCAN near 300 K on 44 crystals that are bonded in three dimensions, it lay typically 13% above single crystals' measured values and 50% above polycrystals', and one in ten was off by a factor of 2."}, "notes": ["The crystal is taken as perfectly ordered, and any mixing of its elements on one kind of site, as in a solid solution, would usually lower the conductivity, and greatly if their masses differ widely.", "The conductivity is a mean over directions, for the perfect lattice as it is at 0 K, whether or not that survives to this temperature.", "The force constants were fitted to the forces in 70 randomly displaced supercells, with Born charges found by perturbation theory with r²SCAN.", "The strongest bonds set the cubic forces' share, which says little of a loosely held atom.", "The carriers' medians are weighted by the heat that each mode carries, and that of the free path needn't be the product of the other two. These medians follow whichever modes still carry the heat, so more scattering can raise them.", "Branches are counted from the lowest at each wavevector.", "The phonons' mesh has 210 wavevectors, and a listed mode's share of the heat is that of all its equivalent wavevectors together. The modes nearest Γ also stand for the longer waves that the mesh misses, so their shares, and those of the lowest frequencies, depend on the mesh.", "Tunnelling between branches is in the conductivity, and is left out of the shares of the heat and of the medians.", "The grains' walls are taken to scatter every phonon.", "An element's sites are numbered in the order in which the structure lists them.", "Wavevectors q are in the reciprocal axes of the conventional cell.", "The remaining notes are on the crystal's structure and ground state.", "The gap in r²SCAN is typically 20 to 30% too narrow, by our tests."], "caution": "Some of these results are doubtful; see the notes after them.", "structure": {"cell": {"a": 32.286, "b": 3.423, "c": 5.978, "beta": 91.38}, "sites": [["Mg", "2a", 0, 0, 0], ["Mg", "2d", 0, 0.5, 0.5], ["Zr", "4i", 0.0793, 0, 0.679], ["Zr", "4i", 0.1874, 0, 0.3978], ["Zr", "4i", 0.2937, 0, 0.1156], ["Zr", "4i", 0.4003, 0, 0.8212], ["O", "4i", 0.0169, 0, 0.7016], ["O", "4i", 0.0653, 0, 0.0602], ["O", "4i", 0.1226, 0, 0.3966], ["O", "4i", 0.179, 0, 0.7609], ["O", "4i", 0.2289, 0, 0.1201], ["O", "4i", 0.2857, 0, 0.4776], ["O", "4i", 0.3349, 0, 0.8364], ["O", "4i", 0.3946, 0, 0.1773], ["O", "4i", 0.4391, 0, 0.5491]], "relaxed_in": "r²SCAN", "starting_structure": "a calculated one from the Alexandria database"}, "values": {"conductivity_W_per_m_K": 6.5, "conductivity_by_axis_W_per_m_K": null, "principal_conductivities_W_per_m_K": null, "isotopically_pure_conductivity_W_per_m_K": 6.6, "conductivity_in_100_nm_grains_W_per_m_K": 4.9, "frequency_below_which_heat_is_carried_in_100_nm_grains_cm-1": {"50%": 104, "90%": 227}, "percent_of_heat_by_the_lowest_three_branches_in_100_nm_grains": 39, "lattice_thermal_diffusivity_mm2_per_s": 2.5, "isochoric_heat_capacity_MJ_per_m3_K": 2.63, "heat_carriers": {"median_free_path_nm": 23, "median_speed_km_per_s": 3.6, "median_lifetime_ps": 5.7, "percent_of_heat_capacity_that_carries_half_the_heat": 0.96}, "frequency_below_which_heat_is_carried_cm-1": {"50%": 90, "90%": 203}, "percent_of_heat_by_frequency_cm-1": {"0 to 50": 22, "50 to 100": 34, "100 to 150": 25, "150 to 200": 9, "200 to 250": 4, "250 to 300": 1, "300 to 350": 1, "over 350": 4}, "percent_of_heat_by_branch": {"1": 15, "2": 23, "3": 10, "4": 6, "5": 6, "6": 9, "7 to 84": 31}, "modes_that_carry_the_most_heat": [{"branch": 2, "at": "q = (1/3, 0, 0)", "equivalent_wavevectors": 2, "frequency_cm-1": 14, "speed_km_per_s": 4.8, "lifetime_ps": 280, "percent_of_heat": 5.0}, {"branch": 2, "at": "q = (0, 0, 1/5)", "equivalent_wavevectors": 2, "frequency_cm-1": 47, "speed_km_per_s": 4.5, "lifetime_ps": 33, "percent_of_heat": 3.0}, {"branch": 3, "at": "q = (1/3, 0, 0)", "equivalent_wavevectors": 2, "frequency_cm-1": 22, "speed_km_per_s": 6.6, "lifetime_ps": 74, "percent_of_heat": 2.6}, {"branch": 2, "at": "q = (1/3, 0, −1/5)", "equivalent_wavevectors": 2, "frequency_cm-1": 50, "speed_km_per_s": 4.5, "lifetime_ps": 27, "percent_of_heat": 2.4}, {"branch": 2, "at": "q = (2/3, 0, 0)", "equivalent_wavevectors": 2, "frequency_cm-1": 29, "speed_km_per_s": 4.6, "lifetime_ps": 94, "percent_of_heat": 2.3}, {"branch": 6, "at": "q = (1/3, 1/7, 0)", "equivalent_wavevectors": 4, "frequency_cm-1": 102, "speed_km_per_s": 6.2, "lifetime_ps": 5.3, "percent_of_heat": 2.1}, {"branch": 6, "at": "q = (1/3, 0, 1/5)", "equivalent_wavevectors": 2, "frequency_cm-1": 88, "speed_km_per_s": 7.0, "lifetime_ps": 8.6, "percent_of_heat": 1.7}, {"branch": 1, "at": "q = (1/3, 0, 1/5)", "equivalent_wavevectors": 2, "frequency_cm-1": 40, "speed_km_per_s": 4.2, "lifetime_ps": 23, "percent_of_heat": 1.6}], "heat_capacity_weighted_anharmonic_linewidth_percent_of_frequency": 2.5, "cubic_forces_at_classical_thermal_displacements_percent_of_harmonic": 13, "four_phonon_percent_of_heat_carrying_phonons_scattering": 5, "tunnelling_percent_of_conductivity": 12}, "ground_state": {"method": "r²SCAN", "program": "dft", "energy_above_hull_meV_per_atom": 64, "magnetic_order": "none"}, "notes_on_the_results": {"notes": ["The direction of the lowest principal value lies 14° from a.", "The values by direction aren't settled, since the mesh of phonons is too coarse for them.", "The conductivity would be 5% higher without four-phonon scattering, and unchanged in the relaxation-time approximation.", "Our own correction for the longest sound waves, which phono3py's mesh samples poorly, has taken 3% off the conductivity.", "Tunnelling isn't calculated again for the mean values without four-phonon scattering, with one isotope of each element and in grains, but is held at 0.80 W/(m K).", "By the fitted force constants, the lowest optical mode at Γ is 61 cm⁻¹, moving the atoms mostly along b, with 77% of its kinetic energy on Zr (30% on Zr1 and 30% on Zr4) and 23% on O; and the lowest mode of the waves that double the cell, at the zone-boundary point q = (1, 0, 0), is 31 cm⁻¹, moving the atoms mostly along b, with 75% of its kinetic energy on Zr (25% on Zr3 and 24% on Zr2) and 25% on O. Under 40 cm⁻¹ the fit can be off by tens of cm⁻¹, and can hide a weak instability.", "A separate calculation of its harmonic spectrum, by frozen waves, found no imaginary mode at its own wavevectors."]}, "run_times": {"this_property": ["Drawing of randomly displaced supercells: 2 s on 4 vCPUs (AMD EPYC).", "r²SCAN single point, 74 runs: from 9 s (84 atoms, 4 k-points) to 87 s (140 atoms, 4 k-points) on 16 vCPUs, summing to 24 min.", "r²SCAN DFPT permittivity and Born charges with their ground state (28 atoms, 49 k-points, further k-points of its own for the field's response): 26 s on 16 vCPUs (AMD EPYC).", "phono3py and FourPhonon, phonon Boltzmann transport with three-phonon scattering and randomly sampled four-phonon processes, after a fit of force constants to given forces (28 atoms, 210 three-phonon q-points): 17 min on 16 vCPUs (AMD EPYC).", "Together these used 11 vCPU-hours."]}}